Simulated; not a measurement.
{"formula": "LaAuZn2Al", "space_group": "Imm2", "property": "optical response and colour of a metal", "method": {"name": "r²SCAN", "program": "dft", "known_error": "In our tests on 21 metals, its reflectance near 633 nm missed the measured one by 4 percentage points in the median, but by 19 to 28 in copper, TiN and AuAl₂, and in an earlier test by 38 in VN."}, "notes": ["The spectrum is that of independent particles, without local fields or spin–orbit coupling. The free electrons' damping isn't calculated, but taken as 0.1 eV. The transitions between bands are smeared by 0.1 eV, and their lifetimes, which would smooth peaks and dips, are left out.", "A reflectance is a flat surface's at normal incidence, and the colour is that of its mirror reflection in daylight. They and ε are means over polarisations. The film is free-standing and has that mean ε, and the sunlight is AM1.5G. The sphere is far smaller than the wavelength, and a value for a range is a mean over photon energy. The dip is the lowest clear local minimum from 390 to 750 nm, and its place is only rough.", "r²SCAN puts the filled d bands of Au too high, so any transitions from them begin too low, in a true metal by some tenths of an eV. r²SCAN misplaces the f levels of La, so the transitions from or to them are unreliable.", "The lowest plasmon is taken as the first energy at which ε₁ rises through zero with an ε₂ under 2, or under 5 if that zero is sharp. The strongest peak of energy loss can lie far higher. Over 8 eV ε₁ often grazes zero, so the plasmon can be many eV wide, and another zero could have counted. Its energy hasn't been tested against measurement."], "values": {"unscreened_plasma_energy_of_free_electrons_eV": 4.85, "least_unscreened_plasma_energy_over_polarisations_eV": 4.27, "polarisation_of_plasmon_and_onset": "along a", "lowest_plasmon_eV": 12.38, "interband_onset_eV": null, "reflectance_percent": {"450 nm": 50, "550 nm": 53, "633 nm": 57, "650 nm": 57}, "permittivity_at_633_nm": {"ε1": -5.0, "ε2": 15}, "dip_in_reflectance": {"wavelength_nm": 420, "reflectance_percent": 44}, "interband_ε2": {"0.5 eV": 60, "0.75 eV": 55, "1 eV": 42, "1.25 eV": 22, "1.5 eV": 18, "2 eV": 15, "3 eV": 11, "5 eV": 7.4}, "plasmonic_quality_−ε1/ε2_at_633_nm": 0.33, "colour_CIELAB": {"L*": 79, "a*": -2, "b*": 3, "C*": 4}, "sunlight_absorbed_by_an_opaque_piece_percent": 37, "daylight_through_a_10_nm_film_percent": 28, "width_of_hyperbolic_range_eV": 0.0, "absorption_of_a_small_sphere_in_water_um2_per_um3": {"400 to 700 nm": 20, "700 to 1350 nm": 5.5}, "mean_interband_ε2_from_800_to_2500_nm": 38}, "structure": {"cell": {"a": 4.296, "b": 4.313, "c": 10.937}, "sites": [["La", "2a", 0, 0, 0], ["Au", "2a", 0, 0, 0.378], ["Zn", "2a", 0, 0, 0.6146], ["Zn", "2b", 0, 0.5, 0.2399], ["Al", "2b", 0, 0.5, 0.7462]], "relaxed_in": "r²SCAN", "starting_structure": "a calculated one from the Alexandria database"}, "ground_state": {"method": "r²SCAN", "program": "dft", "energy_above_hull_meV_per_atom": 28, "magnetic_order": "none"}, "notes_on_the_results": {"notes": ["The free electrons' plasma energy is 4.85 eV (5.2 along a, 5.0 along b and 4.3 along c). The plasmon is given for light polarised along a, where the crystal conducts best. With the transitions between bands, the lowest plasmon lies at 12.38 eV, where that polarisation's ε₁ rises through zero and ε₂, with the free electrons' part, is 0.88.", "For light polarised along a, the ε₂ of the transitions between bands is already over 1 at 0.3 eV, the lowest energy that is looked at, so no onset is given. A clear window, in which it stays under 1 just above the plasmon, is looked for only where the plasmon lies under 5 eV.", "At 633 nm, depending on the polarisation, it reflects 58% along a, 61% along b and 51% along c, a contrast of 9 points by the unrounded values.", "Between 0.5 and 5 eV, a small sphere of it in water absorbs with its most prominent peak at 2.80 eV, where its cross-section for each volume is 32 μm² per μm³ and ε is −2.8 + 8.2i for the polarisation that absorbs most. By 5 eV that cross-section has risen further, to 73. The sphere's plasmon needs ε₁ near −3.5 and a small ε₂.", "From 3.84 eV to 4.17 eV, ε₁ is negative for one polarisation and positive for another, and that is the widest of several such stretches. But to count as hyperbolic it has to be larger in size than ε₂ in both, and no such range is 0.05 eV wide. Within that stretch it comes nearest at 4.00 eV, where ε is −0.85 + 9.0i along a, −1.6 + 8.3i along b and 0.87 + 9.4i along c."]}, "run_times": {"this_property": ["r²SCAN single point with independent-particle optics (5 atoms, 576 k-points, 72 bands, k·p interpolation between the k-points): 1.8 min on 4 vCPUs (Intel Xeon)."]}}